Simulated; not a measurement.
{"formula": "GaSbO4", "space_group": "Cmmm", "property": "electric field gradients and quadrupole couplings", "method": {"name": "r²SCAN", "program": "dft", "known_error": "In our tests on 74 crystals, 83 quadrupole couplings of various elements lay typically 10% from the measured ones, and within 25% four times in five, though small ones can be far off."}, "notes": ["The gradients are for atoms at rest. Vzz is the tensor's principal value of largest size. A coupling is the size of eQVzz/h, for the isotope's tabulated quadrupole moment Q (Stone, IAEA, INDC(NDS)-0833, 2021). A site's number counts its element's sites in the structure's order.", "Spin–orbit coupling is left out, which can move the gradients at and beside Sb. In our tests it moved some heavy elements' by next to nothing, and Bi's in Bi₂Se₃ by over half.", "The remaining notes are on the crystal's structure and ground state.", "The gap in r²SCAN is typically 20 to 30% too narrow, by our tests."], "caution": "Some of these results are doubtful; see the notes after them.", "values": {"sites": {"Ga": {"Vzz_1e21_V_per_m2": -3.91, "asymmetry": 0.95, "isotope": "69Ga", "quadrupole_coupling_size_MHz": 16.2, "highest_NQR_line_MHz": 9.21}, "Sb": {"Vzz_1e21_V_per_m2": 9.83, "asymmetry": 0.9, "Vzz_axis": "along b", "isotope": "121Sb", "quadrupole_coupling_size_MHz": 129, "highest_NQR_line_MHz": 34.7}, "O1": {"Vzz_1e21_V_per_m2": -10.8, "asymmetry": 0.69, "isotope": "17O", "quadrupole_coupling_size_MHz": 6.69, "highest_NQR_line_MHz": 1.86}, "O2": {"Vzz_1e21_V_per_m2": -12.2, "asymmetry": 0.28, "isotope": "17O", "quadrupole_coupling_size_MHz": 7.58, "highest_NQR_line_MHz": 2.24}}}, "structure": {"cell": {"a": 6.38, "b": 6.614, "c": 3.063}, "sites": [["Ga", "2a", 0, 0, 0], ["Sb", "2c", 0.5, 0, 0.5], ["O", "4h", 0.1935, 0, 0.5], ["O", "4i", 0, 0.3052, 0]], "relaxed_in": "r²SCAN", "starting_structure": "a calculated one from the Materials Project"}, "ground_state": {"method": "r²SCAN", "program": "dft", "energy_above_hull_meV_per_atom": 0, "magnetic_order": "none"}, "notes_on_the_results": {"notes": ["By Löwdin's projections, Sb's p orbital along the axis of Vzz holds 0.56 electrons, and the two across it 0.59 each on average. These counts move charge from anions to cations, so they compare only between sites with like neighbours, and to about 0.03 electron. In our tests an imbalance of under 0.2 electron followed the gradient poorly.", "Where the asymmetry is near 1, Vzz's sign and axis say little."]}, "run_times": {"this_property": ["r²SCAN single point with electric field gradients (6 atoms, 576 k-points): 6 s on 4 vCPUs (AMD EPYC).", "r²SCAN single point (6 atoms, 576 k-points): 7 s on 4 vCPUs (AMD EPYC).", "Together these used 52 vCPU-seconds."]}}